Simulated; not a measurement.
{"subject": "GaAs with Ca on 3.12% of the Ga sites (6.9×10²⁰ cm⁻³)", "series": ["Dopants on 3.12% of the Ga sites of GaAs (6.9×10²⁰ cm⁻³)", "Ca on Ga in GaAs"], "host": {"name": "GaAs", "space_group": "F-43m", "conventional_vectors_ang": {"a": [5.668, 0.0, 0.0], "b": [0.0, 5.668, 0.0], "c": [0.0, 0.0, 5.668]}, "about": "Its lattice was relaxed beforehand in our DFT code, with r²SCAN.", "conduction_edge_at": "Γ", "valence_edge_at": "Γ"}, "cell": {"about": "One neutral dopant in a periodic cell with the undoped lattice, so the dopants form an ordered array, all of them substitutional, with no pairs, clusters or compensating defects. It doesn't show whether so much can be dissolved, or how much of it would be active in a real sample. In particular, one neutral dopant can't form a negative DX centre by taking another's electron.", "formula": "Ga31As32Ca", "nearest_dopants_apart_ang": 11.3, "vectors_ang": [[11.336, 0.0, 0.0], [0.0, 11.336, 0.0], [0.0, 0.0, 11.336]]}, "structure": {"method": "r²SCAN in VASP 6.6.1 (our patched build), on a k-mesh of 3×3×3, through Γ, with our own optimiser. PBEsol first relaxed 6 starts with no symmetry in a cell of 64 atoms: the dopant on its site, with its neighbours moved out or in, with a bond broken in either of two ways, and shaken. r²SCAN then relaxed the lowest few there, each with the symmetry that it nearly had, and the best once more with no symmetry and a bond stretched. A form with less symmetry is taken only if it's lower by about 0.03 eV. In r²SCAN, a dopant whose valence differs from the replaced atom's began with a moment, and unless one is given lost it, or was lower without it. A hybrid's own relaxation, which wasn't run, might trap a carrier that this leaves free.", "site": "Ga site, beside 4 As", "point_group": "-43m", "keeps_the_site's_symmetry": true, "dopant's_move_ang": 0.0, "bonds_ang": ["As 2.729", "As 2.729", "As 2.729", "As 2.729"], "the_replaced_atom's_bonds_ang": ["As 2.454", "As 2.454", "As 2.454", "As 2.454"], "atoms_near_the_dopant_ang": ["Ca 0.000 0.000 0.000", "As -1.576 1.576 -1.576", "As -1.576 -1.576 1.576", "As 1.576 1.576 1.576", "As 1.576 -1.576 -1.576", "Ga 0.021 2.871 2.871", "Ga -0.021 2.871 -2.871", "Ga -0.021 -2.871 2.871", "Ga 0.021 -2.871 -2.871", "Ga 2.871 0.021 2.871", "Ga 2.871 -0.021 -2.871", "Ga 2.871 2.871 0.021", "Ga 2.871 -2.871 -0.021", "Ga -2.871 -0.021 2.871", "Ga -2.871 0.021 -2.871", "Ga -2.871 2.871 -0.021", "Ga -2.871 -2.871 0.021"]}, "lattice_strain": {"method": "r²SCAN in VASP 6.6.1 (our patched build): the doped cell's stress, less the undoped cell's and corrected for the plane waves' cutoff and the forces left on its atoms, over the host's stiffness. This is the strain that would free the cell, to first order, averaged over the dopant's orientations. It includes the free carriers' own effect. The bands below are at the undoped lattice, and the gap's further change is the undoped host's under this strain, in r²SCAN.", "known_error": "Against measured lattices, for 17 dopants in Si, Ge, diamond, GaAs, GaSb and two oxides, the median error in the strain over the dopants' density was 0.25 Å³, or 9%, with every sign right, which passed our check. In those oxides, Nb's in SrTiO₃ was 1% too large, and Sn's in In₂O₃ 37% too small. It has no layered host.", "mean_linear_strain_percent": 0.507, "linear_strain_over_the_dopants'_density_ang3": 7.38, "gap's_further_change_eV": -0.122}, "bands": {"method": "Each method is a self-consistent run in VASP 6.6.1 (our patched build) on the structure above, with a Gaussian smearing of 0.08 eV and no spin–orbit coupling. Our own script unfolds its orbitals by projecting them on the host's Bloch states. A doped cell's band edge is where most of the weight of the host's edge state has gone, so the dopant's own states may lie in the gap beyond it. Where the dopant splits degenerate states, an edge or valley is the mean of those that fold onto one k-point of the cell. Changes are from the same cell with no dopant, and an edge's own shift is against the mean potential at the cores of the host's atoms beyond the dopant's neighbours. A share on an atom is that of the weight within all the atoms' spheres. Carriers count as free where over half of their orbital (or 35%, if that gives a whole number of them) lies on the host's few states nearest the edge, or nearly all on its nearest dozen, and the edge itself holds some. Two filled orbitals that share one such state evenly count as one. The plane waves reach 430 eV, with the PAW files As_GW, Ca_sv and Ga_d_GW. The undoped host's Fermi surface for that many carriers comes from fine k-meshes of its primitive cell, in the same method, at 0 K, and gives the rigid bands' values. The unfolded band's shift and slope at 4 pairs of k-points then give the values with the dopant, and those with the same carriers in a uniform background in its place. Those points lie away from the array's Bragg planes, on HSE06's surface for the nearest of 0.5, 1, 2 or 3 carriers in the cell. An ordered array also slows an orbital just by mixing in the host's states that it folds nearby, as a random alloy wouldn't. So the slope is divided by that which the same mixture of up to 14 of the nearest would have in the rigid bands. The Fermi level and the edges keep the array's repulsion between those states, except among nearly level ones, whose mean is taken. The optical mass is ne²/ε₀ωp², with ωp unscreened, so a measured plasma edge lies lower by about √ε∞. It has no enhancement by phonons. None of these functionals has the carriers' dynamical screening, which narrows a real doped crystal's gap, and only the hybrid has part of their exchange. The absorption edge is the lowest vertical transition that the carriers don't block, whether or not it's allowed, with no excitons or band tails. The band that holds no carriers is taken to shift as its edge does. The array folds host states near the valence edge onto each other, and the dopant's self-consistent potential mixes them. The scattering potential is the root-mean-square matrix element between those that first become nearly level, about 0.27 eV from the edge and 0.55 Å⁻¹ apart, times the cell's volume. Where a second band is nearly level at the same wavevector, the mean includes the element with it too, which may be zero by symmetry. In the Born approximation the rate of scattering between them goes as its square. It isn't a mobility, and says nothing of scattering between other states. It's left out where the dopant mixes them strongly with further levels.", "known_error": "The masses missed our check against measured plasma energies: for 10 pairs of host and dopant, HSE06's median error was 32%, and the meta-GGAs' 19 to 34%. In HSE06, Mo in In₂O₃ got no mass, and counts as a miss. P in Ge was within 1%, Sn in In₂O₃ about 10% too light, C in GaAs 45% too heavy, and Nb in SrTiO₃ 65% too light. Two labs' masses for Al in ZnO themselves differ by a factor of 1.8. The rise of the absorption edge, or of the Fermi level over the valence edge, missed our check: for 10 donors in oxides and GaN, HSE06's was always above the measured one, by a median of 0.24 eV, or 82%, and the meta-GGAs' by 0.23 to 0.29 eV. It had the right order in 39 of the 41 pairs of one lab's samples that differ by over 0.05 eV. The gap's narrowing by carriers missed our check: for Si in β-Ga₂O₃ and Zn in GaAs, HSE06 gave only about 12% of that inferred from measurements, and the meta-GGAs about 5%. In our tests on F in ZnO and Al in Si, a cutoff of 620 eV with finer grids moved the meta-GGAs' change of gap, Fermi level and mass by at most 1%. For Al in 54 atoms of Si, a finer k-mesh moved HSE06's by 3%, 1% and under 1%. The array's shape matters. For 147 dopants in two shapes of cell, scaled to one concentration, r²SCAN's change of gap differed by a median of 0.012 eV (28% of it), and for one in ten by over 0.04 eV, or more than its own size. Between two shapes of cell, for 120 donors and acceptors in r²SCAN, the dopant's effect on the Fermi level differed by a median of 0.006 eV (2% of its depth), and for one in ten by over 0.04 eV (9%). Its effect on the mass differed by under 4% of the mass for nine in ten. ", "HSE06, a screened hybrid": {"k_mesh": "2×2×2, shifted off Γ", "spin": "It was run without spin.", "outcome": "Each dopant gives 1 free hole to the host's valence band, or 6.9×10²⁰ cm⁻³.", "undoped_gap_eV": 1.304, "gap_change_eV": -0.028, "conduction_edge": {"shift_eV": 0.045, "weight_kept_percent": 90, "on_the_dopant_percent": 0.0}, "valence_edge": {"shift_eV": 0.074, "weight_kept_percent": 92, "on_the_dopant_percent": 2.4}, "next_valleys": [{"band": "conduction", "at": "L", "from_the_edge_when_undoped_eV": 0.411, "change_eV": 0.014}], "free_holes": {"with_the_dopant": {"fermi_level_below_the_valence_edge_eV": 0.175, "fermi_level_below_the_conduction_edge_eV": 1.45, "optical_mass_in_electron_masses": 0.514, "unscreened_plasma_energy_eV": 1.36}, "undoped_in_a_uniform_background": {"gap_change_eV": -0.017, "fermi_level_below_the_valence_edge_eV": 0.232, "absorption_edge's_rise_eV": 0.397, "optical_mass_in_electron_masses": 0.395, "unscreened_plasma_energy_eV": 1.55}, "undoped_with_rigid_bands": {"fermi_level_below_the_valence_edge_eV": 0.228, "absorption_edge's_rise_eV": 0.41, "optical_mass_in_electron_masses": 0.397, "unscreened_plasma_energy_eV": 1.54, "states_at_the_fermi_level_per_eV_cm3": 4.7e+21}}, "band_at_the_fermi_surface": {"slope_over_the_undoped_band's": 0.77, "at_each_pair_of_k_points": [0.8, 0.78, 0.77, 0.76], "with_only_the_seven_nearest_put_down_to_the_array": 0.71, "with_the_array's_own_slowing": 0.67, "weight_kept_percent": 73, "on_the_dopant_percent": 3.4, "mostly_in_its_shell": "d", "on_the_replaced_atom_when_undoped_percent": 0.9}, "scattering_potential_for_holes_eV_ang3": 89.0}, "r²SCAN, a meta-GGA": {"k_mesh": "6×6×6, shifted off Γ", "spin": "It was started with a moment, and lost it.", "outcome": "Each dopant gives 1 free hole to the host's valence band, or 6.9×10²⁰ cm⁻³.", "gap_change_eV": -0.012, "conduction_edge": {"shift_eV": 0.047, "weight_kept_percent": 90, "on_the_dopant_percent": 0.0}, "valence_edge": {"shift_eV": 0.059, "weight_kept_percent": 90, "on_the_dopant_percent": 2.9, "split_between": [{"shift_eV": -0.553, "weight_percent": 8}, {"shift_eV": 0.059, "weight_percent": 90}]}, "next_valleys": [{"band": "conduction", "at": "L", "from_the_edge_when_undoped_eV": 0.409, "change_eV": 0.014}], "free_holes": {"with_the_dopant": {"fermi_level_below_the_valence_edge_eV": 0.16, "fermi_level_below_the_conduction_edge_eV": 1.075, "absorption_edge's_rise_eV": 0.332, "optical_mass_in_electron_masses": 0.552, "unscreened_plasma_energy_eV": 1.31}, "undoped_in_a_uniform_background": {"gap_change_eV": 0.006, "fermi_level_below_the_valence_edge_eV": 0.224, "absorption_edge's_rise_eV": 0.414, "optical_mass_in_electron_masses": 0.404, "unscreened_plasma_energy_eV": 1.53}, "undoped_with_rigid_bands": {"fermi_level_below_the_valence_edge_eV": 0.225, "absorption_edge's_rise_eV": 0.409, "optical_mass_in_electron_masses": 0.402, "unscreened_plasma_energy_eV": 1.53, "states_at_the_fermi_level_per_eV_cm3": 4.7e+21}, "rigid_bands'_change_with_spin_orbit_coupling": {"fermi_level's_depth_eV": 0.097, "optical_mass_percent": 24}}, "band_at_the_fermi_surface": {"slope_over_the_undoped_band's": 0.73, "at_each_pair_of_k_points": [0.76, 0.73, 0.72, 0.72], "with_only_the_seven_nearest_put_down_to_the_array": 0.66, "with_the_array's_own_slowing": 0.62, "weight_kept_percent": 68, "on_the_dopant_percent": 4.1, "mostly_in_its_shell": "d", "on_the_replaced_atom_when_undoped_percent": 0.9}, "notes": ["The mass with the dopant is rough, and may change much with the cell, since the band keeps only 68% of its weight at the sampled k-points."]}, "TASK, a meta-GGA made for band gaps": {"k_mesh": "6×6×6, shifted off Γ", "spin": "It was started with a moment, and lost it.", "outcome": "Each dopant gives 1 free hole to the host's valence band, or 6.9×10²⁰ cm⁻³.", "gap_change_eV": -0.033, "conduction_edge": {"shift_eV": 0.035, "weight_kept_percent": 88, "on_the_dopant_percent": 0.0}, "valence_edge": {"shift_eV": 0.068, "weight_kept_percent": 91, "on_the_dopant_percent": 2.6, "split_between": [{"shift_eV": -0.581, "weight_percent": 7}, {"shift_eV": 0.068, "weight_percent": 91}]}, "next_valleys": [{"band": "conduction", "at": "L", "from_the_edge_when_undoped_eV": 0.337, "change_eV": 0.025}], "free_holes": {"with_the_dopant": {"fermi_level_below_the_valence_edge_eV": 0.17, "fermi_level_below_the_conduction_edge_eV": 1.687, "absorption_edge's_rise_eV": 0.311, "optical_mass_in_electron_masses": 0.542, "unscreened_plasma_energy_eV": 1.32}, "undoped_in_a_uniform_background": {"gap_change_eV": 0.009, "fermi_level_below_the_valence_edge_eV": 0.235, "absorption_edge's_rise_eV": 0.418, "optical_mass_in_electron_masses": 0.396, "unscreened_plasma_energy_eV": 1.55}, "undoped_with_rigid_bands": {"fermi_level_below_the_valence_edge_eV": 0.236, "absorption_edge's_rise_eV": 0.41, "optical_mass_in_electron_masses": 0.394, "unscreened_plasma_energy_eV": 1.55, "states_at_the_fermi_level_per_eV_cm3": 4.6e+21}}, "band_at_the_fermi_surface": {"slope_over_the_undoped_band's": 0.73, "at_each_pair_of_k_points": [0.75, 0.73, 0.72, 0.72], "with_only_the_seven_nearest_put_down_to_the_array": 0.66, "with_the_array's_own_slowing": 0.62, "weight_kept_percent": 69, "on_the_dopant_percent": 3.7, "mostly_in_its_shell": "d", "on_the_replaced_atom_when_undoped_percent": 0.8}, "notes": ["The mass with the dopant is rough, and may change much with the cell, since the band keeps only 69% of its weight at the sampled k-points."]}, "LAK, a meta-GGA made for gaps and bonding": {"k_mesh": "6×6×6, shifted off Γ", "spin": "It was started with a moment, and lost it.", "outcome": "Each dopant gives 1 free hole to the host's valence band, or 6.9×10²⁰ cm⁻³.", "gap_change_eV": -0.036, "conduction_edge": {"shift_eV": 0.032, "weight_kept_percent": 88, "on_the_dopant_percent": 0.0}, "valence_edge": {"shift_eV": 0.068, "weight_kept_percent": 90, "on_the_dopant_percent": 2.9, "split_between": [{"shift_eV": -0.541, "weight_percent": 8}, {"shift_eV": 0.068, "weight_percent": 90}]}, "next_valleys": [{"band": "conduction", "at": "L", "from_the_edge_when_undoped_eV": 0.269, "change_eV": 0.024}], "free_holes": {"with_the_dopant": {"fermi_level_below_the_valence_edge_eV": 0.156, "fermi_level_below_the_conduction_edge_eV": 1.534, "optical_mass_in_electron_masses": 0.58, "unscreened_plasma_energy_eV": 1.28}, "undoped_in_a_uniform_background": {"gap_change_eV": 0.0, "fermi_level_below_the_valence_edge_eV": 0.221, "absorption_edge's_rise_eV": 0.393, "optical_mass_in_electron_masses": 0.421, "unscreened_plasma_energy_eV": 1.5}, "undoped_with_rigid_bands": {"fermi_level_below_the_valence_edge_eV": 0.222, "absorption_edge's_rise_eV": 0.393, "optical_mass_in_electron_masses": 0.419, "unscreened_plasma_energy_eV": 1.5, "states_at_the_fermi_level_per_eV_cm3": 4.9e+21}}, "band_at_the_fermi_surface": {"slope_over_the_undoped_band's": 0.72, "at_each_pair_of_k_points": [0.75, 0.73, 0.72, 0.71], "with_only_the_seven_nearest_put_down_to_the_array": 0.65, "with_the_array's_own_slowing": 0.61, "weight_kept_percent": 68, "on_the_dopant_percent": 4.2, "mostly_in_its_shell": "d", "on_the_replaced_atom_when_undoped_percent": 0.9}, "notes": ["The mass with the dopant is rough, and may change much with the cell, since the band keeps only 68% of its weight at the sampled k-points."]}}, "run_times": ["PBEsol relaxation of a doped cell in VASP, 6 runs (64 atoms): 260 to 749 s each on 8 vCPUs (AMD EPYC, Intel Xeon).", "r²SCAN relaxation of a doped cell in VASP, 5 runs (64 atoms): 876 to 7,756 s each on 32 vCPUs (AMD EPYC).", "r²SCAN bands of the doped cell in VASP, 2 runs (64 atoms): 1,345 to 2,151 s each on 32 vCPUs (AMD EPYC, Intel Xeon).", "r²SCAN stress of the doped cell in VASP (64 atoms): 1,891 s on 32 vCPUs (AMD EPYC).", "r²SCAN stress of the undoped cell in VASP (64 atoms): 769 s on 32 vCPUs (AMD EPYC).", "r²SCAN bands of the undoped cell in VASP (64 atoms): 922 s on 32 vCPUs (AMD EPYC).", "r²SCAN bands of the undoped cell with carriers in a uniform background in VASP (64 atoms): 942 s on 32 vCPUs (AMD EPYC).", "TASK bands of the doped cell in VASP (64 atoms): 4,048 s on 32 vCPUs (Intel Xeon).", "TASK bands of the undoped cell in VASP (64 atoms): 847 s on 32 vCPUs (AMD EPYC).", "TASK bands of the undoped cell with carriers in a uniform background in VASP (64 atoms): 1,055 s on 32 vCPUs (AMD EPYC).", "LAK bands of the doped cell in VASP (64 atoms): 2,259 s on 32 vCPUs (Intel Xeon).", "LAK bands of the undoped cell in VASP (64 atoms): 983 s on 32 vCPUs (AMD EPYC).", "LAK bands of the undoped cell with carriers in a uniform background in VASP (64 atoms): 703 s on 32 vCPUs (Intel Xeon).", "HSE06 bands of the doped cell in VASP (64 atoms): 7,724 s on 32 vCPUs (AMD EPYC).", "HSE06 bands of the undoped cell in VASP (64 atoms): 6,472 s on 32 vCPUs (AMD EPYC).", "HSE06 bands of the undoped cell with carriers in a uniform background in VASP (64 atoms): 5,517 s on 32 vCPUs (AMD EPYC)."]}